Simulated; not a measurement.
{"formula": "Sr3Mg2Cu2As4", "space_group": "P-3m1", "property": "infrared spectrum", "method": {"name": "r²SCAN, from the harmonic vibrations at Γ and the Born charges", "program": "dft", "known_error": "In our tests of r²SCAN on 200 measured infrared and Raman lines of 41 crystals, half of the frequencies were within 1.6% and nine in ten within 7%, soft ones worst, but no intensity was compared with a measurement."}, "notes": ["By symmetry, the optical modes are 5A1g + 5Eg, seen in Raman spectra alone; and 5A2u + 5Eu, seen in infrared spectra alone.", "Only a few kinds of bond are examined in naming a mode's motion, so it may also stretch others.", "The lines are at their harmonic, transverse frequencies. Stability away from Γ wasn't calculated. Intensities are areas, averaged over directions and for a mole of the formula as it's written. A relative one has the largest as 100, and is null where symmetry forbids the line. Brackets give the direction of the field that is absorbed. Only the main shares of the kinetic energy are given."], "values": {"infrared_active_lines": 10, "strongest_line_cm-1": 271, "its_intensity_km_per_mol": 852, "total_intensity_km_per_mol": 2691, "highest_polar_longitudinal_frequency_cm-1": 302, "lines": [{"frequency_cm-1": 56, "symmetry": "Eg", "relative_intensity": null, "raman_active": true, "kinetic_energy": "Sr 38%, As 34%, Cu 27%"}, {"frequency_cm-1": 59, "symmetry": "Eu (⊥ c)", "relative_intensity": 0, "raman_active": false, "kinetic_energy": "As 49%, Sr 25%"}, {"frequency_cm-1": 85, "symmetry": "A1g", "relative_intensity": null, "raman_active": true, "kinetic_energy": "Cu 44%, As 31%, Sr 25%"}, {"frequency_cm-1": 86, "symmetry": "A2u (∥ c)", "relative_intensity": 0, "raman_active": false, "kinetic_energy": "As 50%, Cu 23%"}, {"frequency_cm-1": 95, "symmetry": "Eg", "relative_intensity": null, "raman_active": true, "kinetic_energy": "As 46%, Cu 26%, Sr 24%"}, {"frequency_cm-1": 105, "symmetry": "Eu (⊥ c)", "relative_intensity": 0, "raman_active": false, "kinetic_energy": "Sr 76%"}, {"frequency_cm-1": 119, "symmetry": "Eu (⊥ c)", "relative_intensity": 45, "raman_active": false, "kinetic_energy": "Sr 62%, Cu 20%, As 15%"}, {"frequency_cm-1": 123, "symmetry": "A2u (∥ c)", "relative_intensity": 5, "raman_active": false, "kinetic_energy": "Cu 51%, As 44%"}, {"frequency_cm-1": 126, "symmetry": "Eg", "relative_intensity": null, "raman_active": true, "kinetic_energy": "As 50%, Sr 38%"}, {"frequency_cm-1": 126, "symmetry": "A1g", "relative_intensity": null, "raman_active": true, "kinetic_energy": "Cu 55%, As 28%, Sr 16%"}, {"frequency_cm-1": 139, "symmetry": "A2u (∥ c)", "relative_intensity": 76, "raman_active": false, "kinetic_energy": "Sr 61%, As 31%"}, {"frequency_cm-1": 151, "symmetry": "A1g", "relative_intensity": null, "raman_active": true, "kinetic_energy": "As 79%, Sr 21%"}, {"frequency_cm-1": 174, "symmetry": "A2u (∥ c)", "relative_intensity": 0, "raman_active": false, "kinetic_energy": "Sr 82%, As 16%"}, {"frequency_cm-1": 178, "symmetry": "Eu (⊥ c)", "relative_intensity": 63, "raman_active": false, "kinetic_energy": "As 55%, Cu 44%", "motion": "stretches Cu–As"}, {"frequency_cm-1": 179, "symmetry": "Eg", "relative_intensity": null, "raman_active": true, "kinetic_energy": "As 55%, Cu 45%", "motion": "stretches Cu–As"}, {"frequency_cm-1": 192, "symmetry": "A1g", "relative_intensity": null, "raman_active": true, "kinetic_energy": "As 62%, Sr 36%"}, {"frequency_cm-1": 257, "symmetry": "A1g", "relative_intensity": null, "raman_active": true, "kinetic_energy": "Mg 97%", "motion": "stretches Mg–As"}, {"frequency_cm-1": 271, "symmetry": "Eu (⊥ c)", "relative_intensity": 100, "raman_active": false, "kinetic_energy": "Mg 74%, As 26%", "motion": "stretches Mg–As"}, {"frequency_cm-1": 289, "symmetry": "Eg", "relative_intensity": null, "raman_active": true, "kinetic_energy": "Mg 85%, As 15%", "motion": "stretches Mg–As"}, {"frequency_cm-1": 290, "symmetry": "A2u (∥ c)", "relative_intensity": 26, "raman_active": false, "kinetic_energy": "Mg 79%, As 18%", "motion": "stretches Mg–As"}]}, "structure": {"cell": {"a": 4.317, "c": 15.979}, "sites": [["Sr", "1a", 0, 0, 0], ["Sr", "2c", 0, 0, 0.265], ["Mg", "2d", "1/3", "2/3", 0.4405], ["Cu", "2d", "1/3", "2/3", 0.867], ["As", "2d", "1/3", "2/3", 0.1325], ["As", "2d", "1/3", "2/3", 0.6113]], "relaxed_in": "r²SCAN", "starting_structure": "a calculated one from the Alexandria database"}, "ground_state": {"method": "r²SCAN", "program": "dft", "energy_above_hull_meV_per_atom": 7, "magnetic_order": "none"}, "notes_on_the_results": {"notes": ["The Born charges, as means over directions and each element's atoms, are 2.45 for Sr, 1.67 for Mg, 0.51 for Cu and −2.93 for As. A line's dipole needn't follow from the mean Born charges, since their principal values run from −0.30 to 0.92 for Cu.", "The remaining notes are on the crystal's structure and ground state.", "At its size, the gap in r²SCAN is typically 20 to 40% too narrow, by our tests, and can be under half the real one."]}, "run_times": {"this_property": ["r²SCAN DFPT Γ-point phonons, permittivity and Born charges with their ground state (11 atoms, 98 k-points, 242-point k-mesh for the density and further k-points of its own for the field's response): 2.4 min on 16 vCPUs (AMD EPYC)."]}}